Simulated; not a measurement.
{"formula": "AgRh(PO4)2", "space_group": "P-1", "property": "magnetic ground state among collinear orders", "method": {"name": "r²SCAN", "program": "dft", "known_error": "On oxides and halides that come out as metals without a U in our tests, it told rightly whether a magnet has a net moment or is an antiferromagnet in 25 of 44, and gave moments to 32 of 38 that have no magnetic order. Its competing phases and elements may have used one too. Put on one zero, their energies agreed within 0.13 meV per atom in nine of ten, but about one magnetic run in fifty ended in another state."}, "notes": ["The moments are spins alone, and a site's is that within a sphere whose radius is about 0.4 of its atom's shortest bond. That holds only a third to three quarters of a 4d or 5d ion's spin.", "A label such as O1 counts that element's sites, in the structure's order.", "Without a U, r²SCAN can turn an insulating oxide or halide with moments into a metal.", "r²SCAN can give a metal moments that are too large, or that the real one lacks, and can choose the wrong order."], "caution": "Some of these results are doubtful; see the notes after them.", "values": {"magnetic_order": "ferromagnetic", "kind_of_order_is_decided_in_this_method": false, "net_moment_μB_per_formula_unit": 1.97, "magnetisation_T": 0.16, "site_moments_μB": {"Ag": 0.47, "Rh": 0.46, "O1": 0.1, "O2": 0.09, "O3": 0.07, "O4": 0.11}, "spin_polarisation_at_fermi_level_percent": -69, "list_of_orders": [{"order": "parallel spins", "energy_meV_per_magnetic_atom": 0}, {"order": "spins opposed in half of the Ag–Rh pairs at 3.49 Å and none of the Ag–Ag pairs at 4.76 Å", "energy_meV_per_magnetic_atom": 7.1}, {"order": "spins opposed in none of the Ag–Rh pairs at 3.49 Å and half of the Ag–Ag pairs at 4.76 Å", "energy_meV_per_magnetic_atom": 11.3}, {"order": "spins opposed in all of the Ag–Rh pairs at 3.49 Å and all of the Ag–Ag pairs at 4.76 Å (0.3 μB on Rh)", "energy_meV_per_magnetic_atom": 12.6}, {"order": "Ag opposed to Rh (spins opposed in all of the Ag–Rh pairs at 3.49 Å and none of the Ag–Ag pairs at 4.76 Å) (0.4 μB on Rh)", "energy_meV_per_magnetic_atom": 14.8}]}, "structure": {"cell": {"a": 4.702, "b": 4.836, "c": 6.983, "alpha": 85.86, "beta": 88.98, "gamma": 66.1}, "sites": [["Ag", "1a", 0, 0, 0], ["Rh", "1b", 0, 0, 0.5], ["P", "2i", 0.3541, 0.3359, 0.719], ["O", "2i", 0.2383, 0.2396, 0.5421], ["O", "2i", 0.25, 0.2603, 0.9132], ["O", "2i", 0.2609, 0.6835, 0.6943], ["O", "2i", 0.2788, 0.8204, 0.2819]], "relaxed_in": "r²SCAN", "starting_structure": "a calculated one, made by putting other elements into a structure from the Materials Project or the Crystallography Open Database and relaxing it with the learned potential PET-OMat"}, "ground_state": {"method": "r²SCAN", "program": "dft", "energy_above_hull_meV_per_atom": 25}, "notes_on_the_results": {"notes": ["By their coarse meshes of k-points, the list's energies can be several meV off.", "The polarisation is averaged over about 0.1 eV, and is negative since it favours the minority spin.", "The crystal's relaxation began in space group C2/m with 12 atoms in the primitive cell, and didn't keep that symmetry.", "The magnetic order is undecided, since the lowest states are too close to rank with confidence. One of them has opposed spins and no net moment, and the values are for another.", "This is the lowest state found from 11 collinear starts. The list's distances and energies, per Ag or Rh atom, are from rougher runs with fewer k-points, on the structure to which parallel spins first relaxed. With the two compared states relaxed and with the full k-points, the best other state, with Ag opposed to Rh, lies 0.1 meV per Ag or Rh atom higher. The list leaves out further states, from +13.2 up.", "Parallel spins gain 6.8 meV per Ag or Rh atom by a distortion that changes the crystal's symmetry, to which an opposed order led, and the comparison allows for that.", "It isn't a half-metal: the majority spin has a gap of 1.92 eV, but the Fermi level lies 0.05 eV below it.", "The ground state leaves out spin–orbit coupling, which is strong on Rh, and can change or remove the moments, and with them the order and any gap."]}}